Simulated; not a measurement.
{"material": "amorphous SiO₂/largely crystalline HfO₂ with an oxide layer of 75% W and 25% Pb", "family": "dipole layers between amorphous silica and largely crystalline hafnia", "design": {"dopant": "Pb", "codopant": "W", "share": 75}, "added_cations_1e14_per_cm2": {"Pb": 1.81, "W": 5.44}, "method": "Learned potentials made this structure. NEP89 quenched the two films, and PET-MAD relaxed them, and then, with every mass set to 25 u, melted the middle of the stack at 5000 K, held it at 3200 K for 4.5 ps, cooled it to 1400 K in 9 ps and then to 100 K, and relaxed it. r²SCAN at 500 eV (PAW, Γ point, dipole correction) then relaxed it for up to 12 steps, towards 0.12 eV/Å. Atoms tagged 0 stayed where the potentials put them, and those tagged 2 moved as one body. The undoped stacks' and crystalline oxides' values were calculated beforehand in the DFT code, with the same PAW files. A threshold shift is the vacuum step of a blank, which is the same stack with a layer of HfO₂, less this stack's.", "check_against_measurements": "This method missed its check: for six elements, differences between mean shifts were 0.32 V off, where 0.25 was allowed and predicting no change gives 0.44. That supports a large change's direction, and not its size. The other quantities are unchecked. No measured shift was compared for Pb. No measured shift was compared for W.", "limits": "There is no silicon channel, gate metal or fixed charge, and the layer was put at the interface by hand. The potentials have no explicit long-range electrostatics. PET-MAD's energies favour large dipoles more than r²SCAN's do, so it probably exaggerates differences between layers. The slab's free faces can set its gap. The melt's height is fixed by an assumed volume for each oxide, which the added thickness mostly repeats.", "note": "This is one small glass. Its step scatters from glass to glass by 0.6 to 1.2 V, depending on the layer, so only the mean of many is a prediction. A state's shares are as the DFT code divides it among the atoms, and another division would give other shares.", "zero_of_the_shifts": "The blank only adds HfO₂ to HfO₂, which should shift nothing, yet its vacuum step lies 0.26 ± 0.05 V from that of the stack with no layer, for an unknown cause. So the zero of these shifts is unsure by about that much, and those from the blank were mostly more negative than the measured ones.", "threshold_shift_of_all_cells_V": {"mean": -0.523, "standard_error": 0.065, "cells": 128, "mean_from_the_stack_with_no_layer": -0.258}, "r2SCAN": {"vacuum_step_hafnia_less_silica_eV": -1.684, "slab_gap_eV": 2.708, "highest_filled_state_shares": {"O": 0.9, "Si": 0.03, "Hf": 0.0, "W": 0.01, "Pb": 0.06}, "lowest_empty_state_shares": {"O": 0.38, "Si": 0.0, "Hf": 0.02, "W": 0.6, "Pb": 0.0}, "threshold_shift_V": 0.302, "largest_force_left_eV_per_angstrom": 0.101, "dopants": {"Pb": {"effective_coordination_number": 4.25, "oxygen_bond_angstrom": 2.42, "share_of_its_oxygens_on_Si": 0.1, "share_of_its_oxygens_on_Hf": 0.5}, "W": {"effective_coordination_number": 4.33, "oxygen_bond_angstrom": 1.833, "share_of_its_oxygens_on_Si": 0.0, "share_of_its_oxygens_on_Hf": 0.54}}, "Si_O_Si_bridges": 47, "oxygens_on_one_Si": 2, "O_O_bonds": 0}, "structure_from_the_learned_potentials": {"cell_angstrom": [10.5, 10.5, 31.0], "elements": "O O O O O O O O Si O Si O O O Si O Si O O Si O Si O O Si Si Si O O O Si O O O Si O Si O O O Si O O O O O O O O Si Si Si Si O Si O O O O Si O O Si O Si O Si O O O Si Si Hf O O Hf Hf O O O O Hf O O O O O Hf O Hf O O O O Hf O O Hf O Hf O Hf O O O O O O Hf O O O O Hf Hf Hf O Hf O O Hf O O O Hf O Hf O O O Hf Hf O O Hf O Hf O O O Hf O Hf O O O O O O O O W W O O O O O W O W O O O W O O O Pb Pb O W", "tags": "0010101011011011001010000001111001010101011010001010001011110011101010112121222212122121111211212112121222112222121121221121221221221121111212111111111111111111111111111111", "positions_angstrom": [[5.346, 7.885, 5.758], [6.791, 5.822, 6.159], [9.203, 9.842, 9.844], [0.037, 2.566, 6.974], [6.903, 6.661, 12.288], [3.437, 4.273, 8.393], [8.952, 5.132, 12.403], [1.665, 0.792, 6.006], [3.636, 8.819, 11.439], [7.397, 0.95, 10.825], [1.586, 2.216, 6.768], [7.351, 4.98, 10.261], [10.46, 8.326, 11.43], [2.336, 8.826, 7.505], [8.394, 0.728, 9.563], [1.512, 3.148, 10.011], [7.77, 0.373, 6.607], [4.191, 5.452, 6.135], [6.595, 3.97, 12.523], [1.474, 7.513, 7.981], [5.143, 1.711, 12.392], [8.383, 5.905, 6.428], [7.542, 0.557, 8.203], [5.347, 9.317, 7.955], [9.937, 8.491, 6.218], [5.214, 8.133, 9.069], [2.143, 9.734, 6.144], [10.426, 3.107, 11.857], [4.835, 8.221, 12.323], [3.861, 8.356, 9.893], [10.136, 9.875, 11.17], [5.153, 6.782, 8.154], [8.458, 3.424, 8.294], [2.511, 2.118, 12.559], [2.932, 2.97, 9.208], [3.548, 10.412, 11.475], [5.375, 6.476, 6.557], [7.07, 9.382, 12.486], [8.534, 5.994, 8.054], [2.354, 8.013, 11.954], [9.028, 3.075, 6.796], [7.392, 1.517, 13.406], [9.917, 4.874, 9.957], [8.937, 9.77, 6.308], [0.916, 5.808, 11.802], [9.098, 7.178, 5.682], [3.725, 9.862, 5.703], [1.899, 6.135, 7.201], [9.608, 1.828, 9.68], [8.52, 4.809, 9.164], [6.353, 8.099, 11.82], [2.922, 4.879, 6.962], [5.168, 9.394, 6.326], [10.449, 7.977, 7.673], [7.71, 0.355, 12.323], [0.84, 8.941, 5.439], [6.41, 8.156, 10.174], [0.808, 0.55, 11.012], [9.309, 0.022, 12.424], [0.412, 2.12, 10.608], [6.382, 10.398, 5.893], [2.355, 1.893, 8.155], [1.176, 7.28, 11.152], [3.938, 2.292, 10.247], [6.149, 2.598, 13.258], [8.192, 1.866, 6.099], [3.706, 1.521, 11.707], [2.261, 3.598, 6.171], [1.486, 7.18, 9.565], [8.988, 4.465, 5.944], [10.246, 4.718, 11.538], [7.414, 5.185, 11.888], [3.936, 2.397, 25.135], [9.394, 2.316, 16.546], [2.647, 4.15, 25.505], [5.569, 7.565, 20.159], [1.271, 4.148, 24.036], [0.148, 9.399, 23.739], [7.928, 5.892, 23.545], [7.923, 9.394, 23.544], [4.088, 4.216, 21.779], [3.933, 9.397, 25.136], [6.845, 5.891, 19.942], [5.402, 5.898, 23.738], [5.087, 7.647, 25.557], [6.81, 4.167, 21.903], [2.674, 9.397, 23.553], [5.513, 4.132, 20.258], [9.301, 7.784, 21.578], [0.32, 4.179, 20.173], [3.833, 2.284, 17.03], [7.892, 7.646, 25.497], [6.895, 0.653, 21.895], [1.524, 4.213, 21.88], [1.27, 7.65, 24.037], [6.779, 7.612, 21.908], [2.642, 0.647, 25.507], [2.884, 9.386, 21.43], [1.501, 7.635, 21.916], [3.938, 5.897, 25.133], [6.922, 9.045, 19.779], [6.522, 4.148, 24.03], [1.861, 7.101, 17.761], [10.333, 7.65, 25.561], [5.089, 4.147, 25.558], [2.644, 7.65, 25.509], [6.54, 5.431, 16.034], [2.162, 0.184, 15.294], [9.181, 9.397, 25.128], [2.678, 5.901, 23.552], [0.151, 2.399, 23.739], [5.397, 9.399, 23.74], [9.313, 4.045, 21.588], [9.183, 2.398, 25.129], [5.094, 3.646, 16.424], [0.485, 0.691, 19.952], [5.084, 0.648, 25.56], [3.001, 2.355, 21.443], [7.891, 0.65, 25.493], [10.331, 0.648, 25.557], [0.264, 7.633, 20.211], [1.504, 2.414, 20.114], [7.894, 4.15, 25.506], [4.147, 8.739, 19.241], [6.514, 0.649, 24.028], [7.925, 2.406, 23.545], [8.024, 9.44, 21.419], [0.154, 5.9, 23.744], [10.336, 4.146, 25.559], [1.538, 0.613, 21.873], [1.268, 0.648, 24.035], [9.183, 5.896, 25.131], [9.326, 0.546, 21.152], [9.632, 5.912, 19.919], [6.517, 7.649, 24.027], [8.138, 7.319, 17.631], [2.936, 5.889, 21.539], [6.958, 2.658, 19.821], [1.462, 9.371, 19.996], [2.676, 2.395, 23.554], [8.239, 5.873, 21.45], [5.399, 2.399, 23.74], [8.159, 2.326, 21.385], [6.711, 2.466, 17.045], [4.048, 7.945, 16.071], [4.005, 0.521, 21.25], [5.651, 7.127, 18.087], [6.464, 9.376, 17.039], [5.732, 4.489, 18.22], [3.591, 5.083, 16.796], [1.306, 4.355, 18.227], [7.037, 5.806, 17.664], [8.333, 2.486, 17.853], [8.312, 4.453, 17.94], [9.234, 9.512, 16.394], [9.559, 2.526, 19.473], [1.506, 2.646, 15.86], [9.55, 9.052, 19.185], [2.282, 1.287, 16.666], [1.574, 5.978, 20.053], [8.29, 9.282, 17.772], [5.457, 3.044, 14.62], [8.14, 0.604, 18.3], [3.778, 10.357, 17.298], [2.59, 5.602, 18.196], [4.071, 7.644, 21.58], [1.127, 0.791, 17.989], [3.996, 5.738, 19.637], [0.815, 1.541, 13.871], [5.373, 0.844, 19.306], [4.206, 2.69, 19.825], [4.705, 8.824, 17.365]]}, "structure_after_r2SCAN": {"cell_angstrom": [10.5, 10.5, 31.0], "elements": "O O O O O O O O Si O Si O O O Si O Si O O Si O Si O O Si Si Si O O O Si O O O Si O Si O O O Si O O O O O O O O Si Si Si Si O Si O O O O Si O O Si O Si O Si O O O Si Si Hf O O Hf Hf O O O O Hf O O O O O Hf O Hf O O O O Hf O O Hf O Hf O Hf O O O O O O Hf O O O O Hf Hf Hf O Hf O O Hf O O O Hf O Hf O O O Hf Hf O O Hf O Hf O O O Hf O Hf O O O O O O O O W W O O O O O W O W O O O W O O O Pb Pb O W", "tags": "0010101011011011001010000001111001010101011010001010001011110011101010112121222212122121111211212112121222112222121121221121221221221121111212111111111111111111111111111111", "positions_angstrom": [[5.346, 7.885, 5.758], [6.791, 5.822, 6.159], [9.296, 9.885, 9.794], [0.037, 2.566, 6.974], [6.826, 6.597, 12.281], [3.437, 4.273, 8.393], [8.959, 5.185, 12.4], [1.665, 0.792, 6.006], [3.69, 8.867, 11.465], [7.384, 0.837, 10.828], [1.586, 2.216, 6.768], [7.349, 4.939, 10.269], [10.572, 8.406, 11.4], [2.336, 8.826, 7.505], [8.403, 0.73, 9.565], [1.513, 3.178, 10.004], [7.77, 0.373, 6.607], [4.191, 5.452, 6.135], [6.673, 3.914, 12.572], [1.474, 7.513, 7.981], [5.148, 1.766, 12.495], [8.383, 5.905, 6.428], [7.542, 0.557, 8.203], [5.347, 9.317, 7.955], [9.937, 8.491, 6.218], [5.214, 8.133, 9.069], [2.143, 9.734, 6.144], [10.482, 3.163, 11.911], [4.921, 8.343, 12.346], [3.891, 8.408, 9.919], [10.24, 9.942, 11.115], [5.153, 6.782, 8.154], [8.458, 3.424, 8.294], [2.563, 2.147, 12.644], [2.932, 2.97, 9.208], [3.56, 10.457, 11.527], [5.375, 6.476, 6.557], [7.272, 9.264, 12.476], [8.534, 5.994, 8.054], [2.444, 7.996, 11.976], [9.028, 3.075, 6.796], [7.454, 1.413, 13.407], [9.913, 4.884, 9.97], [8.937, 9.77, 6.308], [0.927, 5.857, 11.802], [9.098, 7.178, 5.682], [3.725, 9.862, 5.703], [1.899, 6.135, 7.201], [9.55, 1.891, 9.786], [8.52, 4.809, 9.164], [6.408, 8.075, 11.806], [2.922, 4.879, 6.962], [5.168, 9.394, 6.326], [10.449, 7.977, 7.673], [7.806, 0.28, 12.312], [0.84, 8.941, 5.439], [6.428, 8.131, 10.161], [0.892, 0.62, 10.95], [9.425, 0.08, 12.381], [0.408, 2.181, 10.644], [6.382, 10.398, 5.893], [2.355, 1.893, 8.155], [1.245, 7.312, 11.152], [3.929, 2.315, 10.283], [6.264, 2.545, 13.326], [8.192, 1.866, 6.099], [3.742, 1.562, 11.752], [2.261, 3.598, 6.171], [1.54, 7.191, 9.565], [8.988, 4.465, 5.944], [10.261, 4.758, 11.551], [7.42, 5.153, 11.894], [4.564, 2.12, 25.442], [9.963, 2.029, 16.832], [3.275, 3.873, 25.812], [6.161, 7.306, 20.444], [1.898, 3.872, 24.342], [0.776, 9.122, 24.046], [8.556, 5.615, 23.852], [8.551, 9.117, 23.851], [4.702, 3.939, 22.087], [4.561, 9.12, 25.443], [7.425, 5.616, 20.246], [6.029, 5.621, 24.045], [5.715, 7.37, 25.864], [7.414, 3.886, 22.2], [3.302, 9.12, 23.86], [6.109, 3.845, 20.549], [9.909, 7.509, 21.917], [0.91, 3.902, 20.467], [4.409, 1.951, 17.198], [8.52, 7.369, 25.804], [7.513, 0.374, 22.203], [2.13, 3.947, 22.173], [1.898, 7.373, 24.344], [7.383, 7.338, 22.201], [3.27, 0.37, 25.814], [3.484, 9.117, 21.733], [2.111, 7.362, 22.227], [4.566, 5.62, 25.44], [7.503, 8.794, 20.082], [7.15, 3.872, 24.337], [2.536, 6.851, 18.035], [10.961, 7.373, 25.868], [5.717, 3.871, 25.865], [3.272, 7.373, 25.816], [7.186, 5.163, 16.33], [2.586, -0.013, 15.438], [9.809, 9.12, 25.435], [3.306, 5.624, 23.859], [0.779, 2.122, 24.046], [6.025, 9.122, 24.047], [9.913, 3.758, 21.879], [9.811, 2.121, 25.436], [5.667, 3.356, 16.684], [1.082, 0.414, 20.228], [5.712, 0.371, 25.867], [3.598, 2.08, 21.74], [8.519, 0.373, 25.8], [10.959, 0.371, 25.864], [0.856, 7.365, 20.55], [2.087, 2.132, 20.426], [8.522, 3.873, 25.813], [4.755, 8.489, 19.501], [7.142, 0.372, 24.335], [8.553, 2.129, 23.852], [8.637, 9.167, 21.716], [0.782, 5.623, 24.051], [10.964, 3.87, 25.866], [2.151, 0.335, 22.175], [1.896, 0.372, 24.342], [9.811, 5.619, 25.438], [9.934, 0.278, 21.446], [10.225, 5.648, 20.247], [7.145, 7.372, 24.334], [8.722, 7.038, 17.992], [3.539, 5.61, 21.838], [7.541, 2.368, 20.114], [2.052, 9.095, 20.302], [3.304, 2.118, 23.86], [8.828, 5.598, 21.754], [6.026, 2.122, 24.047], [8.753, 2.044, 21.678], [7.29, 2.192, 17.303], [4.731, 7.598, 16.28], [4.609, 0.246, 21.538], [6.223, 6.834, 18.375], [7.06, 9.089, 17.33], [6.32, 4.208, 18.505], [4.188, 4.768, 17.114], [1.893, 4.101, 18.541], [7.626, 5.519, 17.974], [8.906, 2.208, 18.142], [8.905, 4.161, 18.264], [9.829, 9.21, 16.749], [10.146, 2.24, 19.751], [2.016, 2.417, 16.149], [10.11, 8.79, 19.542], [2.812, 1.014, 16.853], [2.172, 5.722, 20.346], [8.855, 9.001, 18.11], [5.8, 2.951, 14.798], [8.699, 0.332, 18.609], [4.324, 10.011, 17.447], [3.198, 5.333, 18.501], [4.671, 7.374, 21.864], [1.74, 0.514, 18.252], [4.586, 5.446, 19.942], [1.119, 1.474, 14.114], [5.931, 0.553, 19.55], [4.779, 2.422, 20.102], [5.286, 8.514, 17.595]]}, "run_times": ["melt and quench of 2 cells with the learned potential PET-MAD, 64 runs (172 atoms): 2,232 to 5,396 s each on 4 vCPUs (AMD EPYC, Intel Xeon).", "r²SCAN relaxation, 128 runs (172 atoms): 120 to 1,000 s each on 16 vCPUs (AMD EPYC, Intel Xeon).", "HSE06 single point, 4 runs (172 atoms): 479 to 562 s each on 16 vCPUs (AMD EPYC)."]}